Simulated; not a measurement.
{"formula": "Pr3WO6(BO3)", "space_group": "P6_3", "property": "vacancy", "of": {"defect": "Pr vacancy", "charge": 0}, "method": {"name": "r²SCAN supercell, relaxed in a fixed cell", "program": "our DFT code", "known_error": "In 25 pure metals the vacancy's energy was 0.3 eV from the measured one on average and up to 1.1 eV off, and five vacancies other than O's in compounds with a gap were 0.2 to 1.1 eV too low; no alloy or metallic compound was checked, and of magnetic compounds only two oxides, whose O vacancies were 0.3 and 0.9 eV too high."}, "notes": ["It is in a supercell of 84 atoms that repeats every 10.4 Å.", "The 4f electrons of Pr are held in the core, so a vacancy's electrons or holes can't change their number here. If they do in the real crystal, the vacancy takes less energy.", "In the compound the chemical potential of Pr is at most its element's, and wherever it is lower, the vacancy costs less by as much.", "Only the neutral defect was calculated, though in a crystal with a gap a charged one may cost less.", "The values leave out spin–orbit coupling.", "The remaining notes are on the crystal's structure and ground state.", "Pr is calculated as trivalent, with its 4f electrons held in the core, so their moment and levels are left out. Its PAW file is pslibrary's, regenerated with an added f projector that was set by agreement with VASP.", "Pr's filled 4f level can really lie above the anions' bands, and narrow the gap greatly.", "The gap in r²SCAN is usually too narrow, unless a real 4f level lies inside it.", "The ground state's values with spin–orbit coupling are our DFT code's without it, plus the changes that VASP finds in r²SCAN, since our DFT code can't add it with our PAW files that hold 4f electrons in the core."], "caution": "Some of these results are doubtful; see the notes after them.", "structure": {"cell": {"a": 8.774, "c": 5.578}, "sites": [["Pr", "6c", 0.0842, 0.3592, 0], ["W", "2b", "1/3", "2/3", 0.459], ["B", "2a", 0, 0, 0.3431], ["O", "6c", 0.0449, 0.1741, 0.3508], ["O", "6c", 0.1402, 0.6213, 0.2352], ["O", "6c", 0.2013, 0.7285, 0.6604]], "relaxed_in": "r²SCAN", "starting_structure": "a calculated one from the Materials Project"}, "values": {"formation_energy_with_its_atom_put_in_its_element_eV": 13.12, "the_same_with_no_atom_moved_eV": 15.92, "element_as": "double hcp Pr (space group P6_3/mmc)", "change_of_net_moment_without_4f_moments_muB": 1.0}, "ground_state": {"method": "r²SCAN", "program": "our DFT code", "energy_above_hull_meV_per_atom": 0, "magnetic_order_without_4f_moments": "none"}, "notes_on_the_results": {"notes": ["Those differ slightly, which adds to the error of any difference between the runs, and can by itself fail a check.", "Relaxing moves the nearest atoms: 8 O by between 0.26 Å inwards and 0.28 Å outwards. That counts only the distance from the site, and the whole move is up to 1.20 Å. The distances that shorten by 0.4 Å or more, to under 3.6 Å, are 1 O–O from 3.30 to 1.32 Å, 3 O–Pr from 3.44 to 2.95 Å, 1 O–Pr from 4.16 to 3.47 Å, 1 O–Pr from 4.37 to 3.51 Å, 1 O–Pr from 3.95 to 3.53 Å, 1 O–W from 3.94 to 3.04 Å and 6 more, which may include new bonds.", "The crystal's gap in r²SCAN is 3.81 eV, and the vacancy leaves 1.0 electrons in it, about 0.5 eV above the valence band, and 1.0 empty states in it, about 2.0 eV above the valence band. Further empty levels lie down to about 0.1 eV under the conduction band, and further filled levels lie up to about 0.3 eV above the valence band.", "A learned potential (PET-OMat) gave DFT its first guess. It also pushed the atoms around this vacancy to look for other minima, and the lowest that it reached in that way led DFT to the form that counts. Such a search can miss a still lower one. Eight further starting structures for DFT had a new bond between two of the vacancy's anions, or one anion moved into the empty site. Those gave no clearly lower form. Also relaxed: the same site from a starting structure with an anion in the empty site, 0.36 eV higher (its largest move is O's 1.87 Å, its shortest new contact is O–O at 1.31 Å and its highest filled level lies about 0.8 eV above the valence band); the same site from a starting structure with bonded anions, 0.53 eV higher (its largest move is O's 2.18 Å and its shortest new contact is O–O at 1.34 Å); the same site from a starting structure with bonded anions, 0.57 eV higher (its largest move is O's 1.68 Å and its shortest new contact is O–O at 1.32 Å); the same site from a starting structure with an anion in the empty site, 0.85 eV higher; the same site from its first guess, 1.09 eV higher; the same site from a starting structure with bonded anions, 1.35 eV higher; the same site from the undistorted crystal, 1.36 eV higher; the same site from a starting structure with an anion in the empty site, 1.52 eV higher."]}, "run_times": {"this_property": ["The learned potential PET-OMat, relaxations of a supercell with a vacancy (83 atoms, 1 defect position): 2.5 min on 16 vCPUs (AMD EPYC).", "Our DFT code, r²SCAN relaxation in a fixed cell, 24 runs (2×2×2 k-mesh): from 39 s (84 atoms, 6 steps) to 5.3 min (83 atoms, spin-polarised, 18 steps) on 16 vCPUs (AMD EPYC), summing to 48 min.", "Our DFT code, r²SCAN single point, 24 runs (83 atoms, spin-polarised): from 38 s (2×2×2 k-mesh) to 2.3 min (3×3×3 k-mesh) on 16 vCPUs (AMD EPYC), summing to 21 min.", "Our DFT code, r²SCAN single point, 2 runs (28 atoms): 14 s (24 k-points) and 30 s (81 k-points) on 4 vCPUs (AMD EPYC).", "Our DFT code, r²SCAN single point (83 atoms, 2×2×2 k-mesh, spin-polarised): 2.4 min on 16 vCPUs (AMD EPYC).", "Together these used 20 vCPU-hours.", "Its runs, timed or not, include those on the perfect crystal, but not any shared ones behind its element's energy."]}}